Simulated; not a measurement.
{"formula": "Rb2InNpO6", "space_group": "Fm-3m", "property": "orbital make-up of the electronic states", "method": {"name": "r²SCAN, with Löwdin's projections of the states", "program": "our DFT code", "known_error": "In our tests on 61 crystals, our DFT code and VASP agreed within 0.05 eV on a centre and 1 point on a share nine times in ten, but another choice of orbitals often changes a share by 10 to 60% of itself, and typically moves a centre by 0.1 eV, or by 0.3 for an early metal's d and 0.7 for a metal's p."}, "notes": ["Our DFT code projects the states on free atoms' orbitals, made orthogonal by Löwdin's method, and our own script averages over energy, so counts and shares are approximate.", "A shell's centre is the mean energy of the middle 80% of its filled states, over all its element's atoms, and its marks are the means around their 10% and 90% points. Its count includes its share of the bonds, so a formally empty shell has one too.", "What a shell has below the lowest energy that is counted, as in the 2s bands of N, O and F, is left out, so its count can be short.", "Energies are from the valence-band top, and states are counted down to −12 eV, or −17 for Rb 4p and In 5s. A shell may have gaps between its marks, so its centre is a mean and needn't be a level. Weight in a distant band can pull a mark far out, and the centre too.", "In reality the 5f states of Np are much changed by spin–orbit coupling and by correlation, which are left out, so their figures are only a rough guide.", "The shares of the highest filled and the lowest empty state are means over any states that are degenerate with them. Those within 0.3 eV can differ, since a flatter band nearby can outweigh that state.", "The rest of the states lies in shells that aren't named, such as most elements' outer s, or in no orbital, as between the atoms. Most metals' empty p shells aren't projected on, so their neighbours' counts and shares take in part of that weight.", "The d shell of Np is wide enough to take in part of the neighbours' states, so its weight in the filled states can be too high.", "These states are calculated without spin–orbit coupling, which would split In 5p and Rb 4p.", "The remaining notes are on the crystal's structure and ground state.", "Where empty 5f levels set the gap, that in r²SCAN can be far narrower than a hybrid functional's, and we haven't tested it against measurement.", "With spin–orbit coupling a gap in r²SCAN is usually too narrow, so it needn't be nearer the real one than the gap without."], "structure": {"cell": {"a": 8.436}, "sites": [["Rb", "8c", 0.25, 0.25, 0.25], ["In", "4a", 0, 0, 0], ["Np", "4b", 0.5, 0.5, 0.5], ["O", "24e", 0.2602, 0, 0]], "relaxed_in": "r²SCAN", "starting_structure": "a calculated one from the Alexandria database"}, "values": {"filled_shells": {"Rb 4p": {"electrons_per_atom": 5.9, "centre_eV": -8.42, "lower_mark_eV": -8.6, "upper_mark_eV": -7.7}, "In 5s": {"electrons_per_atom": 0.6, "centre_eV": -5.08, "lower_mark_eV": -11.2, "upper_mark_eV": -2.4}, "In 5p": {"electrons_per_atom": 0.7, "centre_eV": -3.22, "lower_mark_eV": -6.1, "upper_mark_eV": -1.3}, "Np 6d": {"electrons_per_atom": 1.8, "centre_eV": -2.9, "lower_mark_eV": -5.8, "upper_mark_eV": -2.3}, "Np 5f": {"electrons_per_atom": 3.5, "centre_eV": -2.03, "lower_mark_eV": -3.0, "upper_mark_eV": -1.2}, "O 2p": {"electrons_per_atom": 4.7, "centre_eV": -1.79, "lower_mark_eV": -3.8, "upper_mark_eV": -0.3}}, "shares_within_0.3_eV_of_the_valence_band_top_percent": {"O 2p": 89, "Np 5f": 4, "the rest": 6}, "shares_within_0.3_eV_of_the_conduction_band_bottom_percent": {"Np 5f": 99}, "shares_of_the_highest_filled_state_percent": {"O 2p": 84, "Np 5f": 8, "the rest": 8}, "shares_of_the_lowest_empty_state_percent": {"Np 5f": 100}}, "ground_state": {"method": "r²SCAN", "program": "our DFT code", "energy_above_hull_meV_per_atom": 62, "magnetic_order": "none"}, "notes_on_the_results": {"notes": ["The highest energy at which Rb 4p holds most of the states is −8.24 eV, and the next band begins 2.55 eV above that."]}, "run_times": {"this_property": ["Our DFT code, r²SCAN single point with density of states (10 atoms, 5×5×5 k-mesh, 12×12×12 k-mesh for the density of states): 8 s on 16 vCPUs (Intel Xeon)."]}}